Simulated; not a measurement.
{"formula": "Mg2RhIrSn4", "space_group": "Amm2", "property": "relaxed structure and formation energy", "method": {"name": "r²SCAN", "program": "dft", "known_error": "On alloys and other crystals with few anions or none in our tests, it missed measured formation enthalpies by 0.05 eV per atom and volumes by 1.5% on average. Its competing phases and elements may have used any of our builds. Put on one zero, their energies agreed within 0.13 meV per atom in nine of ten, but about one magnetic run in fifty ended in another state."}, "notes": ["A learned potential took the relaxation's first steps, and DFT finished it. No distortion of lower symmetry was looked for, except any that an order of spins or orbitals brings, so the crystal may be unstable against one.", "The values with spin–orbit coupling rest on a further run, with no atom moved. All the others leave it out.", "The hull is built from a list of measured and predicted phases of these elements, in the same method. Most of those were relaxed by a learned potential and then loosely by DFT, which in a few left the potential's cell as it was.", "In our tests the cohesive energies of 22 transition metals missed by 0.4 eV per atom on average, and a compound carries its elements' errors in proportion.", "The states at the Fermi level are averaged over about 0.1 eV.", "A label such as Mg1 counts that element's sites, in the structure's order.", "The formation energy is relative to hcp Mg, fcc Rh, fcc Ir and grey Sn.", "Our list of phases has no other structure of this formula, so none was compared.", "r²SCAN puts grey tin, the reference for Sn, about 0.1 eV per atom too far below white tin, the metal (against the real difference in Mehl et al., arXiv:2010.07168). So a metal's formation energy can be about 0.1 eV too high for each Sn atom, as our fit to measured intermetallics also finds, with a wide scatter. That changes its energy above the hull only where elemental Sn is a competing phase."], "values": {"formation_energy_eV_per_atom": -0.372, "energy_above_hull_meV_per_atom": 7, "cohesive_energy_eV_per_atom": 4.0, "band_gap_eV": 0.0, "states_at_fermi_level_per_eV_per_atom": 0.3, "unenhanced_sommerfeld_coefficient_mJ_per_K2_per_mol_of_atoms": 0.7, "density_g_per_cm3": 8.34, "volume_Å3_per_atom": 20.36, "magnetic_order": "none", "formation_energy_with_spin_orbit_eV_per_atom": -0.365, "band_gap_with_spin_orbit_eV": 0.0, "states_at_fermi_level_with_spin_orbit_per_eV_per_atom": 0.3, "dimensions_of_bonding": 3, "is_polar": true, "nearest_neighbours_Å": {"Rh–Sn": 2.72, "Ir–Sn": 2.73, "Mg–Rh": 2.8, "Mg–Ir": 2.81}, "neighbours": {"Mg1": "3 Rh (1 at 2.80 and 2 at 2.94 Å) and 10 Sn (4 at 3.23, 2 at 3.30 and 4 at 3.34 Å)", "Mg2": "3 Ir (1 at 2.81 and 2 at 2.93 Å) and 10 Sn (4 at 3.24, 2 at 3.29 and 4 at 3.35 Å)", "Rh": "6 Sn (4 at 2.72 and 2 at 2.77 Å) and 3 Mg (1 at 2.80 and 2 at 2.94 Å)", "Ir": "6 Sn (4 at 2.73 and 2 at 2.78 Å) and 3 Mg (1 at 2.81 and 2 at 2.93 Å)", "Sn1": "2 Rh at 2.72 Å, 1 Ir at 2.78 Å, 4 Sn (1 at 2.91, 2 at 3.03 and 1 at 3.30 Å) and 5 Mg (2 at 3.24, 1 at 3.30 and 2 at 3.34 Å)", "Sn2": "2 Ir at 2.73 Å, 1 Rh at 2.77 Å, 4 Sn (1 at 2.91, 2 at 3.03 and 1 at 3.33 Å) and 5 Mg (2 at 3.23, 1 at 3.29 and 2 at 3.35 Å)"}, "lowest_mixture_of_other_formulas": [{"formula": "Mg2IrSn", "space_group": "P6_3/mmc", "share_of_atoms": 0.5, "formation_energy_eV_per_atom": -0.452, "structure_is_from": "OQMD"}, {"formula": "RhSn2", "space_group": "Fm-3m", "share_of_atoms": 0.375, "formation_energy_eV_per_atom": -0.407, "structure_is_by_analogy": true}, {"formula": "Sn", "share_of_atoms": 0.125}], "energy_above_that_mixture_meV_per_atom": 7}, "structure": {"cell": {"a": 8.13, "b": 4.069, "c": 9.849}, "sites": [["Mg", "2a", 0, 0, 0], ["Mg", "2b", 0.5, 0, 0.1363], ["Rh", "2a", 0, 0, 0.284], ["Ir", "2b", 0.5, 0, 0.8507], ["Sn", "4c", 0.2031, 0, 0.7098], ["Sn", "4c", 0.2955, 0, 0.4246]], "relaxed_in": "r²SCAN", "before_relaxation": {"source": "a calculated one from the Open Quantum Materials Database", "space_group": "Amm2", "cell": {"a": 8.223, "b": 4.086, "c": 9.905}, "sites": [["Mg", "2a", 0, 0, 0], ["Mg", "2b", 0.5, 0, 0.1344], ["Rh", "2a", 0, 0, 0.2851], ["Ir", "2b", 0.5, 0, 0.8486], ["Sn", "4c", 0.2028, 0, 0.7089], ["Sn", "4c", 0.2964, 0, 0.4247]]}}, "notes_on_the_results": {"notes": ["No lower state came from starting with parallel or opposed spins."]}, "run_times": {"relaxation_and_ground_state": ["The learned potential PET-MAD, first guess at the structure, which DFT may not use (8 atoms): 17 s on 4 vCPUs (AMD EPYC).", "r²SCAN single point, 7 runs (8 atoms): from 14 s (240 k-points, light settings) to 34 s (576 k-points) on 4 vCPUs (AMD EPYC), summing to 2.5 min.", "r²SCAN single point, 4 runs (16 atoms, spin-polarised, light settings): from 18 s (120 k-points) to 29 s (150 k-points) on 16 vCPUs (AMD EPYC), summing to 89 s.", "r²SCAN relaxation (8 atoms, 240 k-points, 8 steps): 18 s on 16 vCPUs (AMD EPYC).", "r²SCAN single point with band energies (8 atoms, 320 k-points, bands at 238 k-points): 19 s on 16 vCPUs (AMD EPYC).", "r²SCAN single point with density of states (8 atoms, 108 k-points, 864-point k-mesh for the density of states): 30 s on 4 vCPUs (AMD EPYC).", "r²SCAN+SOC single point with density of states (8 atoms, 108 k-points, 864-point k-mesh for the density of states): 32 s on 16 vCPUs (AMD EPYC).", "Together these used 55 vCPU-minutes."]}}